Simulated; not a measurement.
{"series": "Mg in place of Al at the grain boundaries of RhAl (CsCl type)", "what_changes": "the boundary", "about": "These values are gathered from the members' own records, and the series may have further members that aren't given here. A pair of members is compared in the methods that have both. The methods disagree on it if two put it in opposite orders, each by more than any stated margin, and it's otherwise too close to tell if one is within that margin. Signs are counted likewise. A percentage is null where the mean size is within the margin. Agreement between methods doesn't show that they're right.", "quantities": [{"quantity": "segregation energy, in eV: the guest's lowest form at the boundary less its lowest in the bulk, so negative where it's bound", "methods_and_checks": ["r²SCAN relaxations, from a learned potential's search, with the other methods as single points on those structures, scaled to their own lattices. They're at 0 K, with one guest in a small periodic cell. A guest is kept to its named sort of site, in the bulk too, though it may prefer another. In our tests on 6 cases in conducting compounds, twice the area moved the lowest segregation energy by 0.03 eV on average (3% of the mean size, and at most 0.05 eV), and the change in the work of separation by 0.02 eV on average (2% of the mean size, and at most 0.03 eV). Harder searches on other potentials found a form over 0.05 eV lower, in the bulk or at the boundary, in 1 of 20 random cases, and on the faces in 1 of 20. The wider cells were of NiAl, RuAl and TiN, the searches were in those, ZrN and TaN, and neither had a silicide or an antisite. Too few measurements could be compared to pass or fail our segregation energies in conducting compounds. Against the only one, a loosely measured free energy in NiAl, r²SCAN bound the guest too strongly, by 438% of the measured size."], "members": [{"member": "Σ3 (112)[1-10] symmetric tilt boundary", "r²SCAN": 0.08, "PBEsol": 0.07, "RPBE": 0.06}, {"member": "Σ5 (310)[001] symmetric tilt boundary", "r²SCAN": -0.07, "PBEsol": -0.08, "RPBE": -0.1}, {"member": "Σ3 (111)[1-10] symmetric tilt boundary", "r²SCAN": 0.1, "PBEsol": 0.08, "RPBE": 0.09}], "agreement": {"margin": 0.05, "all methods": {"on_each_member's_sign": {"agree": 3, "disagree": 0}, "on_each_pair's_order": {"agree": 2, "disagree": 0, "too_close_to_tell": 1}}, "PBEsol against r²SCAN": {"on_each_member's_sign": {"agree": 3, "disagree": 0}, "on_each_pair's_order": {"agree": 2, "disagree": 0, "too_close_to_tell": 1}, "mean_difference": -0.0133, "mean_absolute_difference_as_percent_of_the_mean_size": 16.0, "mean_absolute_difference_in_changes_between_members_as_percent_of_their_mean_size": 5.9}, "RPBE against r²SCAN": {"on_each_member's_sign": {"agree": 3, "disagree": 0}, "on_each_pair's_order": {"agree": 2, "disagree": 0, "too_close_to_tell": 1}, "mean_difference": -0.02, "mean_absolute_difference_as_percent_of_the_mean_size": 24.0, "mean_absolute_difference_in_changes_between_members_as_percent_of_their_mean_size": 11.8}}}, {"quantity": "change in the ideal work of separation, in eV for each guest, when the boundary is parted into two free faces, with the guest in its lowest form on or just under either face", "methods_and_checks": ["r²SCAN relaxations, from a learned potential's search, with the other methods as single points on those structures, scaled to their own lattices. They're at 0 K, with one guest in a small periodic cell. A guest is kept to its named sort of site, in the bulk too, though it may prefer another. In our tests on 6 cases in conducting compounds, twice the area moved the lowest segregation energy by 0.03 eV on average (3% of the mean size, and at most 0.05 eV), and the change in the work of separation by 0.02 eV on average (2% of the mean size, and at most 0.03 eV). Harder searches on other potentials found a form over 0.05 eV lower, in the bulk or at the boundary, in 1 of 20 random cases, and on the faces in 1 of 20. The wider cells were of NiAl, RuAl and TiN, the searches were in those, ZrN and TaN, and neither had a silicide or an antisite. Too few measurements could be compared to pass or fail our changes to cohesion in conducting compounds. r²SCAN had the right sign for 0 of 2 guests that mechanical tests find to strengthen NiAl's boundaries, or for 2 of 2 with the guest left where the cut finds it. No other compound was checked."], "members": [{"member": "Σ3 (112)[1-10] symmetric tilt boundary", "r²SCAN": -0.22, "PBEsol": -0.3, "RPBE": -0.24}, {"member": "Σ5 (310)[001] symmetric tilt boundary", "r²SCAN": -0.18, "PBEsol": -0.24, "RPBE": -0.18}, {"member": "Σ3 (111)[1-10] symmetric tilt boundary", "note": "So its faces are metastable, and the value of a guest that disturbs them is unsure by up to about 0.3 eV. ", "r²SCAN": -0.46, "PBEsol": -0.53, "RPBE": -0.48}], "agreement": {"margin": 0.05, "all methods": {"on_each_member's_sign": {"agree": 3, "disagree": 0}, "on_each_pair's_order": {"agree": 2, "disagree": 0, "too_close_to_tell": 1}}, "PBEsol against r²SCAN": {"on_each_member's_sign": {"agree": 3, "disagree": 0}, "on_each_pair's_order": {"agree": 2, "disagree": 0, "too_close_to_tell": 1}, "mean_difference": -0.07, "mean_absolute_difference_as_percent_of_the_mean_size": 24.4, "mean_absolute_difference_in_changes_between_members_as_percent_of_their_mean_size": 7.1}, "RPBE against r²SCAN": {"on_each_member's_sign": {"agree": 3, "disagree": 0}, "on_each_pair's_order": {"agree": 2, "disagree": 0, "too_close_to_tell": 1}, "mean_difference": -0.0133, "mean_absolute_difference_as_percent_of_the_mean_size": 4.7, "mean_absolute_difference_in_changes_between_members_as_percent_of_their_mean_size": 7.1}}}]}